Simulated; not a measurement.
{"formula": "CsRbSiTeS2", "space_group": "C2/m", "property": "relaxed structure and formation energy", "method": {"name": "r²SCAN+rVV10", "program": "dft"}, "notes": ["A learned potential took the relaxation's first steps, and DFT finished it. No distortion of lower symmetry was looked for, except any that an order of spins or orbitals brings, so the crystal may be unstable against one.", "The values with spin–orbit coupling rest on a further run, with no atom moved. All the others leave it out.", "The hull is built from a list of measured and predicted phases of these elements, in the same method. Most of those were relaxed by a learned potential and then loosely by DFT, which in a few left the potential's cell as it was.", "A label such as S1 counts that element's sites, in the structure's order.", "The formation energy is relative to bcc Cs, bcc Rb, diamond Si, trigonal Te and orthorhombic S₈.", "Our list of phases has no other structure of this formula, so none was compared.", "The gap in r²SCAN+rVV10 is typically 20 to 30% too narrow, by our tests."], "values": {"formation_energy_eV_per_atom": -1.162, "energy_above_hull_meV_per_atom": 7, "cohesive_energy_eV_per_atom": 3.68, "band_gap_eV": 2.37, "gap_is_direct": false, "least_direct_gap_eV": 2.56, "density_g_per_cm3": 3.53, "volume_Å3_per_atom": 34.33, "magnetic_order": "none", "formation_energy_with_spin_orbit_eV_per_atom": -1.16, "band_gap_with_spin_orbit_eV": 2.31, "least_direct_gap_with_spin_orbit_eV": 2.45, "dimensions_of_bonding": 3, "is_polar": false, "nearest_neighbours_Å": {"Si–S": 2.07, "Si–Te": 2.46, "Rb–S": 3.34, "Cs–S": 3.52}, "neighbours": {"Cs": "5 S (1 at 3.52, 2 at 3.66 and 2 at 3.67 Å) and 2 Te at 3.75 and 3.77 Å", "Rb": "4 S (1 at 3.34, 1 at 3.39 and 2 at 3.79 Å) and 3 Te (2 at 3.62 and 1 at 3.64 Å)", "Si": "3 S (1 at 2.07 and 2 at 2.21 Å) and 1 Te at 2.46 Å [SiS₃Te tetrahedron, angles 94 to 116°]", "Te": "1 Si at 2.46 Å, 3 Rb (2 at 3.62 and 1 at 3.64 Å) and 2 Cs at 3.75 and 3.77 Å", "S1": "2 Si at 2.21 Å (86° apart), 2 Cs at 3.67 Å and 2 Rb at 3.79 Å", "S2": "1 Si at 2.07 Å, 2 Rb at 3.34 and 3.39 Å and 3 Cs (1 at 3.52 and 2 at 3.66 Å)"}, "shortest_distances_of_other_pairs_Å": {"Si–Si": 3.02}, "lowest_mixture_of_other_formulas": [{"formula": "CsRbSiS3", "space_group": "C2/m", "share_of_atoms": 0.333, "formation_energy_eV_per_atom": -1.34, "structure_is_from": "OQMD"}, {"formula": "Rb3SiTe3", "space_group": "C2/m", "share_of_atoms": 0.259, "formation_energy_eV_per_atom": -0.982, "structure_is_by_analogy": true}, {"formula": "Cs2Si2S5", "space_group": "C2/c", "share_of_atoms": 0.25, "formation_energy_eV_per_atom": -1.208, "structure_is_by_analogy": true}, {"formula": "Cs4SiTe6", "space_group": "P2_1/c", "share_of_atoms": 0.102, "formation_energy_eV_per_atom": -0.896, "structure_is_by_analogy": true}, {"formula": "Cs2SiS3", "space_group": "C2/m", "share_of_atoms": 0.056, "formation_energy_eV_per_atom": -1.355, "structure_is_from": "the Materials Project"}], "energy_above_that_mixture_meV_per_atom": 7}, "structure": {"cell": {"a": 13.951, "b": 7.194, "c": 10.265, "beta": 126.88}, "sites": [["Cs", "4i", 0.2299, 0, 0.8469], ["Rb", "4i", 0.4306, 0, 0.6376], ["Si", "4i", 0.1142, 0, 0.1718], ["Te", "4i", 0.1059, 0, 0.4044], ["S", "4g", 0, 0.2249, 0], ["S", "4i", 0.284, 0, 0.2287]], "relaxed_in": "r²SCAN+rVV10", "before_relaxation": {"source": "a calculated one from the Open Quantum Materials Database", "space_group": "C2/m", "cell": {"a": 14.236, "b": 7.324, "c": 10.532, "beta": 127.23}, "sites": [["Cs", "4i", 0.2264, 0, 0.842], ["Rb", "4i", 0.4276, 0, 0.6264], ["Si", "4i", 0.1135, 0, 0.1681], ["Te", "4i", 0.1069, 0, 0.399], ["S", "4g", 0, 0.2224, 0], ["S", "4i", 0.2813, 0, 0.2232]]}}, "notes_on_the_results": {"notes": ["Through its 1 Te and 3 S, Si shares an edge with 1 Si. That count leaves out Cs and Rb.", "No moments survive from a start with parallel spins.", "The band gap is indirect, from the zone-boundary point k = (1, 0, 0) to the zone-boundary point k = (1, 0, −0.5). The least direct gap lies at a point near k = (0.65, 0, 0.03). Here k is in the reciprocal axes of the conventional cell."], "on_the_method": {"known_error": "On compounds with a large volume per atom in our tests, it missed measured formation enthalpies by 0.06 eV per atom and volumes by 1.7% on average. Its competing phases and elements may have used any of our builds. Put on one zero, their energies agreed within 0.13 meV per atom in nine of ten, but about one magnetic run in fifty ended in another state."}}, "run_times": {"relaxation_and_ground_state": ["The learned potential PET-MAD, first guess at the structure, which DFT may not use (12 atoms): 19 s on 4 vCPUs (AMD EPYC).", "r²SCAN+rVV10 single point, 2 runs (12 atoms): 5 s (18 k-points) and 9 s (24 k-points, spin-polarised) on 4 vCPUs (AMD EPYC).", "r²SCAN+rVV10 single point (12 atoms, 108 k-points): 7 s on 16 vCPUs (Intel Xeon).", "r²SCAN+rVV10 relaxation (12 atoms, 24 k-points, 7 steps): 14 s on 16 vCPUs (Intel Xeon).", "r²SCAN+rVV10 single point with band energies, 2 runs (12 atoms, 30 k-points): 8 s (bands at 32 k-points) and 15 s (bands at 74 k-points) on 16 vCPUs (Intel Xeon).", "r²SCAN+rVV10+SOC single point with band energies (12 atoms, 18 k-points, bands at 12 k-points): 12 s on 16 vCPUs (Intel Xeon).", "Together these used 17 vCPU-minutes."]}}